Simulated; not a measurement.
{"formula": "SrMnS2", "space_group": "P2_1/c", "property": "altermagnetism and spin splitting", "method": {"name": "r²SCAN", "program": "dft", "known_error": "Its classing of a given order agreed with a second analysis for all 137 antiferromagnets in our tests, so it is as sure as the calculated order and structure."}, "notes": ["The remaining notes are on the crystal's structure and ground state.", "A non-collinear magnetic order, of which none was calculated, may be lower.", "r²SCAN can choose the wrong magnetic order, or give one to a crystal that really has none."], "caution": "The crystal's structure or ground state is in some doubt; see the notes after the results.", "values": {"is_altermagnet": false, "largest_spin_moment_within_a_sphere_μB": 4.02, "best_other_order_less_best_altermagnet_meV_per_magnetic_atom": -0.6}, "structure": {"cell": {"a": 7.011, "b": 7, "c": 7.938, "beta": 106.7}, "sites": [["Sr", "4e", 0.2337, 0.2258, 0.0584], ["Mn", "4e", 0.2382, 0.748, 0.3108], ["S", "4e", 0.0031, 0.0007, 0.2627], ["S", "4e", 0.4294, 0.7214, 0.6096]], "relaxed_in": "r²SCAN", "starting_structure": "a calculated one from the Alexandria database"}, "ground_state": {"method": "r²SCAN", "program": "dft", "energy_above_hull_meV_per_atom": 31, "magnetic_order": "antiferromagnetic"}, "notes_on_the_results": {"notes": ["In the calculated order, spins are opposed in all of the Mn–Mn pairs at 3.97 Å and in all at 4.74 Å. The real crystal's pattern can be another.", "It isn't an altermagnet, since a translation takes one spin's atoms to the other's, which makes the two spins' bands the same at every k-point. Of the orders that were searched, the best altermagnet lies 0.6 meV per Mn higher. That compares the best order of each sort on the structure and k-points of the search's rougher runs, and so leaves out what each gains by relaxing. The two oppose about the same shares of the near pairs of spins, so a list of orders by those shares may show them as one.", "The remaining notes are on the crystal's structure and ground state.", "Without a U, the gap in r²SCAN of a compound with moments on an open d shell can be several times too narrow."]}}